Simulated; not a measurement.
{"formula": "BaSiN2", "space_group": "Cmce", "property": "point defect", "of": {"defect": "interstitial H"}, "method": {"name": "r²SCAN supercell at one k-point, searched from several starting structures in PBEsol, corrected for its size, and set against HSE06's band edges", "program": "VASP 6.6.1, with our DFT code for the band edges and the permittivity, and pydefect 0.10.1 for the correction", "known_error": "Hydrogen's levels were 0.07 eV from measured ones on average in eight semiconductors, though in wide gaps it came out deep where a shallow state is also seen; formation energies were 0.5 eV off for Schottky and Frenkel pairs, nearly all in halides, and a like calculation of neutral oxygen vacancies was 0.8 eV off."}, "notes": ["Charges from +1 to −1 were calculated, in a supercell of 64 atoms whose images lie 9.9 Å apart. There, at one mean-value k-point, away from Γ, VASP relaxed twelve defect structures with PBEsol, and then, with r²SCAN, the best at each charge that the defect held. A relaxation stops, often at its first step in the second functional, once it is predicted to gain under 4 meV more in the first or 8 meV in the second, and that gain is counted. One that runs out of steps may have up to 50 meV left. The size correction (after Kumagai and Oba) uses a static permittivity of 14.2 to 15.8 by axis.", "Only its likeliest places were calculated, so a lower one may have been missed. Only the nearest neighbours are listed, so longer bonds may be left out. HSE06 often makes so wide a gap too narrow, by a few tenths of an eV or, in the widest, by over 2 eV, so levels may lie further from one edge or both than is given, and one just inside the true gap may be missed. The edges' error also passes into the formation energies of charged states, and of those with a shallow or localised carrier.", "The remaining notes are on the crystal's structure and ground state.", "The gap in r²SCAN is typically 20 to 30% too narrow, by our tests."], "values": {"host_band_gap_eV": 4.12, "stable_charges": [1, -1], "transition_levels": [{"charges": "+1/-1", "above_valence_band_eV": 2.52, "below_conduction_band_eV": 1.6}], "formation_energy_with_fermi_level_at_valence_band_top_eV": {"+1": -0.49, "0": 2.79, "-1": 4.55}, "formation_energy_with_fermi_level_in_mid_gap_eV": 1.57, "growth_for_these_energies": {"favours_the_defect": "most", "chemical_potentials_from_elements_at_0_K_eV": {"H": -0.71}, "in_equilibrium_with": ["H₂ gas at 1000 K and 1 bar"]}}, "structure": {"cell": {"a": 5.612, "b": 11.447, "c": 7.594}, "sites": [["Ba", "8f", 0, 0.1639, 0.0639], ["Si", "8f", 0, 0.0487, 0.6402], ["N", "8e", 0.25, 0.4045, 0.25], ["N", "8f", 0, 0.1012, 0.4201]], "relaxed_in": "r²SCAN", "starting_structure": "a measured one from the Crystallography Open Database"}, "ground_state": {"method": "r²SCAN", "program": "our DFT code", "energy_above_hull_meV_per_atom": 0, "magnetic_order": "none"}, "notes_on_the_results": {"notes": ["Aligned by the mean electrostatic potential, HSE06's valence-band top lies 0.57 eV below r²SCAN's, and its conduction-band bottom 0.21 eV above r²SCAN's, whose gap is 3.34 eV with the supercell's settings. Unless it is said below, a deep level stays put while those edges move, so its depth changes by that edge's shift.", "The level (+1/−1) takes more than one electron at once (negative U), and there the charge 0 lies 0.76 eV higher.", "At a charge of +1, it has 1 N at 1.01 Å. At a charge of −1, it has 1 Si at 1.67 Å and 2 Ba at 2.18 to 2.31 Å.", "H₂ is taken as no richer than at 1000 K and 1 bar, and all else is at 0 K. With the Fermi level less than 0.49 eV above the valence-band top its energy is below zero, so it would form until it had pushed the Fermi level back."]}, "run_times": {"this_property": ["Our DFT code, r²SCAN single point (16 atoms, 45 k-points): 7 s on 4 vCPUs (AMD EPYC).", "Our DFT code, HSE06 single point with band energies (16 atoms, 32 k-points, bands at 4 k-points): 44 s on 16 vCPUs (AMD EPYC).", "Our DFT code, r²SCAN single point with band energies (16 atoms, 90 k-points, bands at 4 k-points): 12 s on 4 vCPUs (AMD EPYC).", "Our DFT code, r²SCAN DFPT Γ-point phonons, permittivity and Born charges with their ground state (16 atoms, 45 k-points, further k-points of its own for the field's response): 33 s on 16 vCPUs (AMD EPYC).", "pydefect, finite-size charge corrections, 12 runs: 2 to 3 s each on 4 vCPUs (AMD EPYC), summing to 34 s.", "Its runs, timed or not, include those on the perfect crystal, and any on an element, but not those behind its hull of competing phases."]}}